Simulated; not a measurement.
{"material": "amorphous Hf₈₃Zr₁₇ oxide", "family": "amorphous high-κ oxides", "design": {"base": "Hf", "second": "Zr", "second_percent": 17, "third": null, "third_percent": 0, "fourth": null, "fourth_percent": 0, "nitrogen": 0}, "nominal_atomic_percent": {"Hf": 27.67, "O": 66.67, "Zr": 5.67}, "method": "One cell of this glass, which learned potentials quenched from the melt and DFT then relaxed. One cell's values scatter about the glass's. Springs kept the hot anions from pairing. So fast a quench leaves more disorder than a real glass has, and the composition may really crystallise or unmix. VASP then calculated the cells in r²SCAN+rVV10 at one k-point, without spin. A cell counts as relaxed if no force is over 0.15 eV/Å. A learned potential proposes how the ions follow a strain or a field, and directions in which it slides are pinned. That can leave one cell's modulus a fifth too high. The moduli are Voigt's averages, an upper bound. Neighbours are counted within 1.32 times the cation's usual distance to its three nearest anions, and their means are over the cations. The mean bond length averages each kind of bond's median. The formation energy is from the elements' crystals and molecules, whose runs had their own cutoff and k-meshes, with no correction. The electrons' responses are plain r²SCAN's. The spectrum is of independent electrons on a finer mesh, with the empty bands raised by HSE06's shift. Tauc's line is fitted where α is 30,000 to 200,000 per cm, and no gap is given where it ends well below the cells' lowest transitions. The index is at 633 nm, from ε∞ in a finite field, with that spectrum's dispersion.", "check_against_measurements": {"summary": "Against measurements on dense films and bulk glasses of oxides and oxynitrides, this method's mean error, and its root-mean-square error in a change, were: density 1% low and 5% (45 cases); Young's modulus 18% low and 21% (29 cases); index 1% high and 3% (34 cases); dielectric constant κ 3% low and 37% (76 cases); Tauc gap 13% low and 23% (31 cases, and 1 with no value). Over amorphous materials of all sorts, they were 1% high and 2% for 50 bond lengths, and 1% high and 13% for 53 coordination numbers. No formation energy or thermal conductivity was compared.", "properties": {"density": {"bar": "met", "least_change_taken_as_resolved": "12%"}, "Young's modulus": {"bar": "missed, with an error in a change of 21% (23% among films), against a bar of 11% and 64% for predicting no change", "least_change_taken_as_resolved": "26%"}, "refractive index": {"bar": "missed, with an error in a change of 4.1% among films, against a bar of 3.5% and 19% for predicting no change", "least_change_taken_as_resolved": "7%"}, "dielectric constant κ": {"bar": "missed, with an error in a change of 37% (45% among films), against a bar of 15% and 90% for predicting no change", "least_change_taken_as_resolved": "57%"}, "Tauc gap": {"bar": "missed, with an error in a change of 23%, against a bar of 9% and 39% for predicting no change", "least_change_taken_as_resolved": "26%"}, "mean bond length": {"bar": "missed, with an error in a change of 2.7% among films, against a bar of 2% and 22% for predicting no change", "least_change_taken_as_resolved": "4%"}, "mean coordination number": {"bar": "missed, with an error in a change of 13% (15% among films), against a bar of 10% and 69% for predicting no change", "least_change_taken_as_resolved": "17%"}}}, "atoms_in_the_cell": {"Hf": 28, "O": 68, "Zr": 6}, "density_g_per_cm3": 8.681, "youngs_modulus_gpa": 166.546, "mean_coordination": 6.412, "mean_bond_length_angstrom": 2.11, "formation_energy_ev_per_atom": -3.722, "static_dielectric_constant": 18.746, "refractive_index": 2.102, "tauc_gap_ev": 5.483, "bulk_modulus_gpa": 135.967, "shear_modulus_gpa": 64.261, "electronic_dielectric_constant": 4.287, "hse06_gap_between_levels_at_gamma_ev": 5.245, "failures": [], "structure_from_the_learned_potential": {"cubic_cell_side_angstrom": 10.786, "positions_angstrom": {"Hf": [[9.808, 1.481, 7.008], [1.673, 8.023, 9.044], [4.0, 5.173, 8.418], [2.947, 5.956, 3.809], [8.848, 9.488, 9.654], [9.138, 7.014, 7.678], [5.484, 7.628, 2.52], [7.456, 1.367, 4.198], [4.753, 2.357, 6.827], [4.01, 8.238, 6.041], [9.335, 1.644, 1.266], [0.239, 4.674, 2.796], [5.875, 5.164, 0.251], [0.077, 10.406, 3.677], [5.414, 8.165, 9.824], [2.347, 5.811, 0.461], [6.668, 9.933, 7.264], [7.817, 8.584, 4.426], [3.927, 0.161, 3.767], [5.137, 3.301, 3.348], [2.282, 2.21, 1.932], [7.816, 4.88, 2.871], [9.294, 4.29, 6.128], [1.769, 10.618, 6.293], [4.255, 2.488, 10.274], [6.104, 10.691, 1.057], [0.285, 7.188, 5.047], [9.493, 4.702, 0.006]], "O": [[0.635, 4.76, 0.582], [9.046, 0.585, 3.026], [7.778, 8.466, 8.132], [6.096, 3.371, 9.785], [8.574, 3.05, 7.766], [9.178, 5.849, 9.288], [2.257, 2.245, 10.614], [4.862, 9.084, 0.897], [6.765, 9.204, 2.734], [2.373, 4.551, 2.24], [3.906, 9.025, 3.226], [3.443, 7.784, 10.184], [3.386, 6.942, 1.911], [9.428, 4.971, 4.223], [0.531, 1.228, 1.377], [5.541, 5.155, 2.306], [3.784, 4.321, 4.761], [6.578, 4.457, 4.54], [7.155, 2.864, 2.831], [9.482, 5.969, 1.815], [3.869, 10.253, 5.708], [2.141, 6.008, 8.961], [4.948, 0.71, 10.451], [2.828, 1.753, 6.378], [0.204, 3.093, 6.414], [7.561, 1.165, 0.371], [5.691, 0.782, 2.871], [9.214, 7.932, 5.79], [0.712, 0.708, 8.006], [3.89, 4.738, 10.508], [0.846, 2.762, 3.394], [9.362, 2.767, 10.212], [1.873, 0.405, 4.268], [7.436, 10.453, 5.396], [0.975, 9.364, 2.175], [5.408, 4.24, 7.035], [2.354, 7.188, 5.31], [10.545, 5.934, 6.649], [5.607, 1.984, 5.039], [3.066, 0.295, 1.831], [3.386, 2.21, 3.663], [9.914, 0.199, 10.435], [7.24, 6.816, 3.609], [6.85, 9.636, 10.122], [10.435, 8.384, 8.705], [6.257, 7.073, 0.689], [8.653, 2.392, 5.368], [9.66, 8.663, 3.453], [5.025, 9.033, 7.984], [0.858, 6.704, 3.091], [3.636, 3.149, 8.419], [4.368, 2.852, 1.456], [7.861, 5.686, 6.712], [4.72, 6.86, 4.387], [1.957, 9.848, 10.18], [4.305, 6.506, 6.974], [1.259, 4.962, 4.686], [6.0, 1.151, 7.808], [1.144, 7.509, 0.335], [7.643, 4.59, 0.788], [8.412, 0.317, 8.149], [5.602, 6.185, 9.227], [0.83, 9.108, 5.156], [6.224, 8.254, 5.842], [2.34, 8.924, 7.377], [8.993, 8.489, 0.508], [9.526, 3.482, 2.011], [10.524, 0.411, 5.579]], "Zr": [[1.005, 0.744, 10.052], [2.791, 9.021, 1.255], [1.906, 3.071, 5.07], [7.539, 2.088, 9.208], [6.016, 5.814, 5.821], [10.354, 7.833, 1.689]]}}, "structure_relaxed_by_dft": {"cubic_cell_side_angstrom": 10.826, "positions_angstrom": {"Hf": [[9.845, 1.464, 7.018], [1.679, 8.064, 9.105], [4.026, 5.177, 8.446], [2.955, 5.966, 3.818], [8.911, 9.536, 9.654], [9.173, 7.038, 7.688], [5.485, 7.651, 2.547], [7.479, 1.371, 4.202], [4.764, 2.361, 6.836], [4.031, 8.256, 6.088], [9.391, 1.687, 1.249], [0.227, 4.696, 2.808], [5.862, 5.178, 0.284], [0.06, 10.451, 3.692], [5.412, 8.192, 9.89], [2.355, 5.841, 0.458], [6.684, 9.985, 7.277], [7.847, 8.602, 4.447], [3.932, 0.166, 3.776], [5.15, 3.319, 3.362], [2.302, 2.225, 1.917], [7.843, 4.902, 2.907], [9.32, 4.278, 6.168], [1.761, 10.621, 6.301], [4.306, 2.479, 10.327], [6.204, 10.679, 1.084], [0.343, 7.152, 5.11], [9.501, 4.781, 0.035]], "O": [[0.616, 4.817, 0.593], [9.092, 0.655, 3.023], [7.873, 8.555, 8.083], [6.144, 3.389, 9.861], [8.646, 3.043, 7.807], [9.168, 5.892, 9.32], [2.307, 2.222, 10.64], [4.883, 9.142, 0.901], [6.802, 9.211, 2.731], [2.369, 4.586, 2.238], [3.949, 9.067, 3.228], [3.443, 7.817, 10.263], [3.38, 6.976, 1.934], [9.457, 4.949, 4.258], [0.541, 1.268, 1.32], [5.526, 5.182, 2.332], [3.768, 4.32, 4.757], [6.578, 4.476, 4.56], [7.165, 2.888, 2.854], [9.515, 6.019, 1.862], [3.858, 10.269, 5.718], [2.187, 6.064, 9.007], [5.032, 0.715, 10.547], [2.846, 1.759, 6.379], [0.193, 3.078, 6.396], [7.63, 1.134, 0.372], [5.723, 0.746, 2.88], [9.273, 7.894, 5.745], [0.721, 0.69, 8.003], [3.887, 4.736, 10.541], [0.854, 2.776, 3.366], [9.316, 2.854, 10.283], [1.868, 0.415, 4.298], [7.467, 10.485, 5.399], [0.991, 9.403, 2.207], [5.409, 4.253, 7.035], [2.388, 7.194, 5.346], [10.588, 5.923, 6.703], [5.622, 1.993, 5.037], [3.053, 0.299, 1.859], [3.396, 2.209, 3.653], [9.953, 0.256, 10.407], [7.247, 6.831, 3.652], [6.913, 9.607, 10.162], [10.484, 8.398, 8.721], [6.215, 7.099, 0.711], [8.658, 2.384, 5.411], [9.631, 8.802, 3.409], [5.067, 9.048, 8.029], [0.84, 6.734, 3.14], [3.698, 3.14, 8.463], [4.39, 2.88, 1.462], [7.894, 5.7, 6.742], [4.725, 6.877, 4.409], [1.954, 9.878, 10.23], [4.353, 6.524, 7.009], [1.263, 4.977, 4.7], [6.009, 1.157, 7.822], [1.142, 7.535, 0.351], [7.658, 4.699, 0.834], [8.427, 0.335, 8.174], [5.591, 6.206, 9.29], [0.829, 9.117, 5.16], [6.232, 8.3, 5.859], [2.354, 8.937, 7.413], [9.105, 8.543, 0.472], [9.542, 3.528, 2.015], [10.545, 0.384, 5.587]], "Zr": [[1.028, 0.749, 10.064], [2.808, 9.059, 1.273], [1.906, 3.059, 5.064], [7.581, 2.095, 9.256], [6.047, 5.847, 5.847], [10.402, 7.884, 1.727]]}}, "run_times": ["melt and quench on the learned potential PET-MAD-S 1.6 (with VASP's single points, to correct its pressure), 6 runs (99 to 102 atoms): 6,706 to 9,769 s each on 4 vCPUs (AMD EPYC, Intel Xeon).", "r²SCAN+rVV10 relaxation in VASP, 6 runs (99 to 102 atoms): 361 to 1,533 s each on 16 vCPUs (AMD EPYC, Intel Xeon).", "r²SCAN response to a field in VASP, 4 runs (99 to 102 atoms): 930 to 2,171 s each on 16 vCPUs (AMD EPYC, Intel Xeon).", "r²SCAN+rVV10 force constants in VASP, 4 runs (99 to 102 atoms): 468 to 3,378 s each on 16 vCPUs (AMD EPYC).", "r²SCAN+rVV10 elastic constants in VASP, 6 runs (99 to 102 atoms): 842 to 2,136 s each on 16 vCPUs (AMD EPYC, Intel Xeon).", "HSE06 levels in VASP, 4 runs (99 to 102 atoms): 185 to 422 s each on 16 vCPUs (AMD EPYC, Intel Xeon).", "r²SCAN optical spectrum in VASP, 4 runs (99 to 102 atoms): 508 to 1,125 s each on 16 vCPUs (AMD EPYC, Intel Xeon)."]}